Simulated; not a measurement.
{"material": "amorphous SiO₂/largely crystalline HfO₂ with an oxide layer of 75% Rb and 25% Ge", "family": "dipole layers between amorphous silica and largely crystalline hafnia", "design": {"dopant": "Rb", "codopant": "Ge", "share": 25}, "added_cations_1e14_per_cm2": {"Ge": 1.81, "Rb": 5.44}, "method": "Learned potentials made this structure. NEP89 quenched the two films, and PET-MAD relaxed them, and then, with every mass set to 25 u, melted the middle of the stack at 5000 K, held it at 3200 K for 4.5 ps, cooled it to 1400 K in 9 ps and then to 100 K, and relaxed it. r²SCAN at 500 eV (PAW, Γ point, dipole correction) then relaxed it for up to 12 steps, towards 0.12 eV/Å. Atoms tagged 0 stayed where the potentials put them, and those tagged 2 moved as one body. The undoped stacks' and crystalline oxides' values were calculated beforehand in the DFT code, with the same PAW files. A threshold shift is the vacuum step of a blank, which is the same stack with a layer of HfO₂, less this stack's.", "check_against_measurements": "This method missed its check: for six elements, differences between mean shifts were 0.32 V off, where 0.25 was allowed and predicting no change gives 0.44. That supports a large change's direction, and not its size. The other quantities are unchecked. No measured shift was compared for Ge. No measured shift was compared for Rb.", "limits": "There is no silicon channel, gate metal or fixed charge, and the layer was put at the interface by hand. The potentials have no explicit long-range electrostatics. PET-MAD's energies favour large dipoles more than r²SCAN's do, so it probably exaggerates differences between layers. The slab's free faces can set its gap. The melt's height is fixed by an assumed volume for each oxide, which the added thickness mostly repeats.", "note": "This is one small glass. Its step scatters from glass to glass by 0.6 to 1.2 V, depending on the layer, so only the mean of many is a prediction. A state's shares are as the DFT code divides it among the atoms, and another division would give other shares.", "zero_of_the_shifts": "The blank only adds HfO₂ to HfO₂, which should shift nothing, yet its vacuum step lies 0.26 ± 0.05 V from that of the stack with no layer, for an unknown cause. So the zero of these shifts is unsure by about that much, and those from the blank were mostly more negative than the measured ones.", "threshold_shift_of_all_cells_V": {"mean": -1.638, "standard_error": 0.102, "cells": 123, "mean_from_the_stack_with_no_layer": -1.373}, "r2SCAN": {"vacuum_step_hafnia_less_silica_eV": -0.025, "slab_gap_eV": 4.082, "highest_filled_state_shares": {"O": 0.95, "Si": 0.0, "Hf": 0.05, "Ge": 0.0, "Rb": 0.0}, "lowest_empty_state_shares": {"O": 0.64, "Si": 0.2, "Hf": 0.03, "Ge": 0.04, "Rb": 0.09}, "threshold_shift_V": -1.615, "largest_force_left_eV_per_angstrom": 0.112, "dopants": {"Ge": {"effective_coordination_number": 4.34, "oxygen_bond_angstrom": 1.793, "share_of_its_oxygens_on_Si": 0.25, "share_of_its_oxygens_on_Hf": 0.75}, "Rb": {"effective_coordination_number": 5.25, "oxygen_bond_angstrom": 2.913, "share_of_its_oxygens_on_Si": 0.62, "share_of_its_oxygens_on_Hf": 0.33}}, "Si_O_Si_bridges": 44, "oxygens_on_one_Si": 7, "O_O_bonds": 0}, "HSE06_on_that_structure": {"vacuum_step_hafnia_less_silica_eV": -0.069, "slab_gap_eV": 5.086}, "structure_from_the_learned_potentials": {"cell_angstrom": [10.5, 10.5, 29.0], "elements": "O O Si O Si O Si O O O O Si O Si O O Si O O O O O O Si O O O O Si O O O Si Si Si O O Si O O Si O Si O O Si Si O O Si O Si Si O Si Si O O O O O O O O O O O Si O O Si Si O O Hf Hf O O O Hf Hf O O O O Hf Hf O Hf O Hf Hf O O O O O O O Hf Hf O O O O O O O O O Hf Hf O O O Hf Hf O O Hf O Hf O O O O Hf O Hf Hf O Hf Hf O O O O O Hf O Hf O O O Ge Rb Rb O O Rb O O Rb Rb O O Rb O Ge", "tags": "000011001110110101010000001100001000010110110011101011110100011001001010111221221112122122212111212211112111122112121222212221112221122212121221111111111111111", "positions_angstrom": [[2.664, 7.051, 7.371], [5.564, 3.476, 7.842], [6.219, 0.589, 6.872], [2.446, 10.055, 8.782], [4.199, 4.233, 11.768], [7.799, 7.986, 12.472], [6.163, 3.412, 6.342], [1.375, 8.033, 5.338], [9.502, 9.927, 12.277], [7.234, 6.856, 10.13], [10.285, 7.387, 11.925], [8.824, 4.387, 7.16], [4.504, 5.827, 11.822], [6.043, 3.059, 14.234], [7.292, 1.156, 7.984], [1.226, 5.54, 10.624], [5.41, 6.345, 5.848], [3.939, 7.164, 9.692], [6.736, 7.254, 5.539], [10.441, 10.176, 9.822], [0.376, 8.959, 7.59], [8.032, 5.595, 7.84], [9.531, 3.603, 8.4], [0.558, 3.048, 8.422], [3.46, 4.846, 8.42], [6.916, 9.828, 6.138], [5.044, 3.621, 13.025], [5.735, 0.997, 10.27], [0.179, 8.973, 5.991], [4.008, 6.889, 5.154], [3.392, 2.081, 8.442], [5.607, 4.732, 5.524], [1.153, 4.015, 11.268], [7.649, 8.38, 6.33], [3.836, 6.4, 8.298], [9.908, 4.815, 6.019], [5.872, 1.86, 5.875], [9.371, 8.352, 12.872], [5.21, 6.528, 7.447], [1.357, 8.025, 9.884], [9.176, 10.353, 10.763], [7.77, 8.082, 7.94], [4.093, 7.351, 11.323], [9.701, 6.77, 9.421], [9.162, 8.438, 5.692], [3.307, 0.58, 7.82], [8.214, 6.83, 8.835], [9.607, 8.212, 14.401], [10.448, 3.818, 12.231], [0.934, 4.253, 5.914], [2.642, 3.806, 11.956], [4.21, 3.451, 8.706], [7.095, 0.882, 9.593], [5.733, 1.435, 14.242], [1.044, 9.308, 8.997], [7.008, 8.163, 11.072], [0.987, 2.714, 5.292], [4.65, 3.604, 10.308], [1.383, 4.032, 7.443], [1.86, 5.415, 5.28], [4.829, 0.07, 7.568], [1.113, 3.022, 9.923], [8.487, 1.285, 10.378], [2.594, 0.757, 6.365], [7.766, 3.491, 6.36], [7.511, 3.578, 14.081], [0.278, 0.039, 5.485], [2.464, 6.873, 5.751], [5.468, 8.339, 11.392], [0.528, 1.597, 7.674], [0.41, 6.898, 10.514], [1.073, 1.298, 6.144], [4.808, 5.202, 18.235], [2.114, 1.608, 18.084], [8.69, 5.124, 19.675], [2.457, 8.637, 23.425], [0.986, 8.64, 22.032], [10.055, 8.575, 18.204], [8.957, 8.648, 21.824], [2.458, 1.635, 23.424], [8.692, 8.631, 19.699], [10.095, 10.334, 20.153], [7.568, 6.868, 20.037], [1.311, 10.388, 23.846], [2.032, 8.538, 18.13], [2.458, 5.133, 23.422], [10.374, 3.386, 22.309], [2.022, 5.225, 18.163], [7.711, 5.139, 23.409], [3.756, 6.886, 23.795], [5.12, 6.888, 22.319], [3.495, 1.629, 19.667], [3.754, 10.386, 23.8], [10.077, 1.638, 18.273], [0.873, 0.12, 16.326], [4.728, 1.681, 17.977], [8.957, 1.638, 21.827], [5.862, 10.434, 16.396], [0.989, 5.136, 22.026], [5.118, 10.387, 22.322], [3.427, 5.123, 19.696], [2.323, 10.392, 19.86], [4.854, 10.446, 20.093], [2.318, 6.887, 20.048], [3.703, 8.641, 21.839], [7.546, 3.424, 19.872], [10.096, 6.874, 20.188], [4.875, 3.324, 20.074], [4.814, 8.527, 18.259], [6.233, 8.639, 22.026], [5.122, 3.386, 22.319], [0.814, 3.48, 18.414], [10.082, 3.448, 20.131], [6.235, 1.636, 22.032], [10.051, 5.188, 18.154], [10.376, 6.888, 22.308], [3.424, 8.634, 19.699], [9.008, 6.891, 23.777], [6.565, 10.385, 23.844], [7.71, 8.639, 23.411], [8.961, 5.14, 21.824], [6.093, 6.856, 18.661], [1.31, 3.388, 23.846], [9.006, 10.39, 23.788], [3.707, 1.634, 21.838], [2.322, 3.356, 19.851], [0.793, 10.28, 18.445], [4.832, 6.865, 20.23], [7.712, 1.636, 23.415], [10.372, 10.39, 22.312], [3.755, 3.383, 23.795], [6.124, 10.294, 18.424], [8.668, 1.651, 19.679], [6.235, 5.139, 22.025], [6.566, 3.391, 23.84], [1.313, 6.885, 23.84], [7.282, 8.535, 18.115], [9.006, 3.389, 23.78], [0.871, 6.884, 18.626], [3.707, 5.134, 21.839], [6.111, 3.446, 18.378], [0.989, 1.639, 22.03], [6.567, 6.889, 23.839], [7.6, 10.364, 19.875], [1.83, 1.574, 16.305], [7.874, 3.978, 11.346], [8.73, 1.121, 15.511], [7.246, 1.663, 18.134], [3.305, 1.239, 15.425], [6.862, 8.069, 15.213], [7.763, 9.495, 10.303], [0.99, 3.094, 16.294], [3.908, 0.45, 12.119], [9.902, 4.85, 14.666], [5.569, 3.153, 15.943], [7.275, 5.198, 18.083], [1.911, 8.469, 14.735], [3.047, 8.074, 12.226], [5.01, 1.396, 15.955]]}, "structure_after_r2SCAN": {"cell_angstrom": [10.5, 10.5, 29.0], "elements": "O O Si O Si O Si O O O O Si O Si O O Si O O O O O O Si O O O O Si O O O Si Si Si O O Si O O Si O Si O O Si Si O O Si O Si Si O Si Si O O O O O O O O O O O Si O O Si Si O O Hf Hf O O O Hf Hf O O O O Hf Hf O Hf O Hf Hf O O O O O O O Hf Hf O O O O O O O O O Hf Hf O O O Hf Hf O O Hf O Hf O O O O Hf O Hf Hf O Hf Hf O O O O O Hf O Hf O O O Ge Rb Rb O O Rb O O Rb Rb O O Rb O Ge", "tags": "000011001110110101010000001100001000010110110011101011110100011001001010111221221112122122212111212211112111122112121222212221112221122212121221111111111111111", "positions_angstrom": [[2.664, 7.051, 7.371], [5.564, 3.476, 7.842], [6.219, 0.589, 6.872], [2.446, 10.055, 8.782], [4.127, 4.227, 11.733], [7.814, 7.868, 12.325], [6.163, 3.412, 6.342], [1.375, 8.033, 5.338], [9.446, 9.854, 12.272], [7.096, 6.837, 10.045], [10.364, 7.365, 11.951], [8.824, 4.387, 7.16], [4.485, 5.814, 11.785], [5.882, 2.759, 14.034], [7.292, 1.156, 7.984], [1.188, 5.52, 10.51], [5.41, 6.345, 5.848], [3.95, 7.186, 9.667], [6.736, 7.254, 5.539], [10.433, 10.158, 9.84], [0.376, 8.959, 7.59], [8.032, 5.595, 7.84], [9.531, 3.603, 8.4], [0.558, 3.048, 8.422], [3.46, 4.846, 8.42], [6.916, 9.828, 6.138], [4.946, 3.594, 12.966], [5.705, 0.99, 10.23], [0.179, 8.973, 5.991], [4.008, 6.889, 5.154], [3.392, 2.081, 8.442], [5.607, 4.732, 5.524], [1.092, 4.03, 11.223], [7.649, 8.38, 6.33], [3.836, 6.4, 8.298], [9.908, 4.815, 6.019], [5.872, 1.86, 5.875], [9.338, 8.261, 12.85], [5.21, 6.528, 7.447], [1.353, 8.007, 9.846], [9.15, 10.318, 10.766], [7.77, 8.082, 7.94], [4.07, 7.336, 11.296], [9.624, 6.828, 9.488], [9.162, 8.438, 5.692], [3.307, 0.58, 7.82], [8.17, 6.825, 8.836], [9.443, 8.036, 14.374], [10.347, 3.864, 12.135], [0.934, 4.253, 5.914], [2.566, 3.856, 11.928], [4.21, 3.451, 8.706], [7.079, 0.83, 9.594], [5.474, 1.176, 13.85], [1.038, 9.308, 8.996], [6.949, 8.142, 11.004], [0.987, 2.714, 5.292], [4.613, 3.59, 10.298], [1.383, 4.032, 7.443], [1.86, 5.415, 5.28], [4.829, 0.07, 7.568], [1.113, 2.987, 9.915], [8.464, 1.252, 10.391], [2.594, 0.757, 6.365], [7.766, 3.491, 6.36], [7.379, 3.193, 13.92], [0.278, 0.039, 5.485], [2.464, 6.873, 5.751], [5.431, 8.334, 11.405], [0.528, 1.597, 7.674], [0.404, 6.9, 10.506], [1.073, 1.298, 6.144], [4.383, 4.711, 17.708], [1.71, 1.183, 17.543], [8.258, 4.64, 19.126], [1.998, 8.14, 22.868], [0.528, 8.142, 21.475], [9.636, 8.096, 17.665], [8.499, 8.151, 21.267], [2.0, 1.138, 22.868], [8.259, 8.146, 19.148], [9.65, 9.85, 19.591], [7.122, 6.382, 19.495], [0.852, 9.891, 23.289], [1.614, 8.037, 17.57], [1.999, 4.636, 22.866], [9.916, 2.889, 21.752], [1.598, 4.733, 17.614], [7.253, 4.641, 22.852], [3.297, 6.388, 23.238], [4.662, 6.39, 21.762], [3.057, 1.152, 19.131], [3.296, 9.889, 23.243], [9.66, 1.133, 17.716], [0.582, -0.334, 15.779], [4.304, 1.183, 17.436], [8.499, 1.14, 21.27], [5.394, 9.949, 15.848], [0.531, 4.638, 21.469], [4.66, 9.89, 21.765], [2.987, 4.636, 19.151], [1.878, 9.908, 19.283], [4.404, 9.947, 19.536], [1.869, 6.401, 19.503], [3.245, 8.144, 21.282], [7.125, 2.934, 19.331], [9.644, 6.379, 19.629], [4.426, 2.829, 19.53], [4.379, 8.033, 17.696], [5.774, 8.141, 21.469], [4.663, 2.889, 21.762], [0.393, 2.988, 17.892], [9.641, 2.948, 19.573], [5.777, 1.138, 21.476], [9.626, 4.698, 17.606], [9.918, 6.39, 21.751], [2.988, 8.145, 19.142], [8.55, 6.393, 23.22], [6.106, 9.888, 23.287], [7.252, 8.141, 22.854], [8.502, 4.642, 21.267], [5.664, 6.37, 18.13], [0.852, 2.89, 23.289], [8.548, 9.893, 23.23], [3.248, 1.137, 21.282], [1.875, 2.876, 19.335], [0.37, 9.792, 17.88], [4.376, 6.383, 19.672], [7.254, 1.139, 22.858], [9.914, 9.893, 21.755], [3.297, 2.885, 23.238], [5.69, 9.8, 17.894], [8.24, 1.147, 19.127], [5.777, 4.641, 21.468], [6.107, 2.893, 23.283], [0.855, 6.387, 23.283], [6.853, 8.052, 17.568], [8.547, 2.892, 23.223], [0.44, 6.394, 18.09], [3.248, 4.636, 21.282], [5.696, 2.975, 17.855], [0.53, 1.141, 21.473], [6.108, 6.392, 23.282], [7.151, 9.865, 19.341], [1.462, 1.161, 15.764], [7.771, 3.938, 11.29], [8.467, 0.718, 15.066], [6.82, 1.154, 17.6], [2.964, 0.97, 14.875], [6.528, 7.69, 14.792], [7.715, 9.489, 10.261], [0.562, 2.641, 15.756], [3.606, 0.388, 11.868], [9.577, 4.679, 14.6], [5.294, 2.759, 15.65], [6.856, 4.721, 17.543], [1.913, 8.018, 14.646], [2.972, 8.021, 12.151], [4.642, 0.988, 15.506]]}, "run_times": ["melt and quench of 2 cells with the learned potential PET-MAD, 64 runs (159 atoms): 2,054 to 6,371 s each on 4 vCPUs (AMD EPYC, Intel Xeon).", "r²SCAN relaxation, 125 runs (159 atoms): 105 to 773 s each on 16 vCPUs (AMD EPYC, Intel Xeon).", "HSE06 single point, 4 runs (159 atoms): 440 to 1,208 s each on 16 vCPUs (AMD EPYC, Intel Xeon)."]}